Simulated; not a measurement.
{"formula": "Bi2ZnB2O7", "space_group": "Pba2", "property": "infrared spectrum", "method": {"name": "r²SCAN, from the harmonic vibrations at Γ and the Born charges", "program": "dft", "known_error": "In our tests of r²SCAN on 200 measured infrared and Raman lines of 41 crystals, half of the frequencies were within 1.6% and nine in ten within 7%, soft ones worst, but no intensity was compared with a measurement."}, "notes": ["By symmetry, the optical modes are 35A2, seen in Raman spectra alone; and 34A1 + 36B1 + 36B2, seen in both Raman and infrared spectra.", "Only a few kinds of bond are examined in naming a mode's motion, so it may also stretch others.", "The lines are at their harmonic, transverse frequencies. Stability away from Γ wasn't calculated. Intensities are areas, averaged over directions and for a mole of the formula as it's written. A relative one has the largest as 100, and is null where symmetry forbids the line. Brackets give the direction of the field that is absorbed. Only the main shares of the kinetic energy are given.", "r²SCAN can greatly overstate the polar distortion of a salt of Pb or Bi, and the frequencies and the static permittivity may then be well off.", "The values leave out spin–orbit coupling.", "The remaining notes are on the crystal's structure and ground state.", "With spin–orbit coupling a gap in r²SCAN is usually too narrow, so it needn't be nearer the real one than the gap without."], "caution": "Some of these results are doubtful; see the notes after them.", "structure": {"cell": {"a": 10.832, "b": 11.007, "c": 4.903}, "sites": [["Bi", "4c", 0.0155, 0.1873, 0], ["Bi", "4c", 0.1801, 0.5326, -0.0025], ["Zn", "4c", 0.241, 0.2597, 0.5087], ["B", "4c", 0.0151, 0.6271, 0.4552], ["B", "4c", 0.1158, 0.9801, 0.495], ["O", "2a", 0, 0, 0.6196], ["O", "2b", 0, 0.5, 0.3651], ["O", "4c", 0.0214, 0.6411, 0.751], ["O", "4c", 0.086, 0.298, 0.3315], ["O", "4c", 0.1306, 0.672, 0.3134], ["O", "4c", 0.1346, 0.0233, 0.2399], ["O", "4c", 0.198, 0.9157, 0.6429], ["O", "4c", 0.2, 0.175, 0.8421]], "relaxed_in": "r²SCAN", "starting_structure": "a measured one from the Crystallography Open Database"}, "values": {"infrared_active_lines": 106, "strongest_line_cm-1": 896, "its_intensity_km_per_mol": 1185, "total_intensity_km_per_mol": 11743, "highest_polar_longitudinal_frequency_cm-1": 1421, "lines": [{"frequency_cm-1": 53, "symmetry": "B1 (∥ a)", "relative_intensity": 2, "raman_active": true, "kinetic_energy": "Bi 77%, O 17%"}, {"frequency_cm-1": 54, "symmetry": "B1 (∥ a)", "relative_intensity": 5, "raman_active": true, "kinetic_energy": "Bi 72%, O 17%"}, {"frequency_cm-1": 55, "symmetry": "A1 (∥ c)", "relative_intensity": 0, "raman_active": true, "kinetic_energy": "Bi 86%"}, {"frequency_cm-1": 58, "symmetry": "B2 (∥ b)", "relative_intensity": 0, "raman_active": true, "kinetic_energy": "Bi 87%"}, {"frequency_cm-1": 64, "symmetry": "A2", "relative_intensity": null, "raman_active": true, "kinetic_energy": "Bi 91%"}, {"frequency_cm-1": 67, "symmetry": "B2 (∥ b)", "relative_intensity": 0, "raman_active": true, "kinetic_energy": "Bi 86%"}, {"frequency_cm-1": 69, "symmetry": "A1 (∥ c)", "relative_intensity": 0, "raman_active": true, "kinetic_energy": "Bi 81%"}, {"frequency_cm-1": 69, "symmetry": "A2", "relative_intensity": null, "raman_active": true, "kinetic_energy": "Bi 87%"}, {"frequency_cm-1": 71, "symmetry": "B1 (∥ a)", "relative_intensity": 0, "raman_active": true, "kinetic_energy": "Bi 60%, O 37%"}, {"frequency_cm-1": 76, "symmetry": "B2 (∥ b)", "relative_intensity": 0, "raman_active": true, "kinetic_energy": "Bi 68%, O 26%"}, {"frequency_cm-1": 76, "symmetry": "A2", "relative_intensity": null, "raman_active": true, "kinetic_energy": "Bi 90%"}, {"frequency_cm-1": 77, "symmetry": "A1 (∥ c)", "relative_intensity": 0, "raman_active": true, "kinetic_energy": "Bi 60%, O 25%"}, {"frequency_cm-1": 81, "symmetry": "B1 (∥ a)", "relative_intensity": 0, "raman_active": true, "kinetic_energy": "Bi 67%, O 25%"}, {"frequency_cm-1": 88, "symmetry": "A1 (∥ c)", "relative_intensity": 0, "raman_active": true, "kinetic_energy": "Bi 81%"}, {"frequency_cm-1": 95, "symmetry": "B2 (∥ b)", "relative_intensity": 0, "raman_active": true, "kinetic_energy": "Bi 65%, O 30%"}, {"frequency_cm-1": 95, "symmetry": "A2", "relative_intensity": null, "raman_active": true, "kinetic_energy": "Bi 82%, O 16%"}, {"frequency_cm-1": 99, "symmetry": "B1 (∥ a)", "relative_intensity": 12, "raman_active": true, "kinetic_energy": "Bi 42%, O 36%, Zn 18%"}, {"frequency_cm-1": 103, "symmetry": "A1 (∥ c)", "relative_intensity": 0, "raman_active": true, "kinetic_energy": "O 59%, Bi 33%"}, {"frequency_cm-1": 104, "symmetry": "B2 (∥ b)", "relative_intensity": 0, "raman_active": true, "kinetic_energy": "O 36%, Bi 31%, Zn 29%"}, {"frequency_cm-1": 107, "symmetry": "A2", "relative_intensity": null, "raman_active": true, "kinetic_energy": "Bi 79%"}, {"frequency_cm-1": 113, "symmetry": "B2 (∥ b)", "relative_intensity": 1, "raman_active": true, "kinetic_energy": "O 89%"}, {"frequency_cm-1": 117, "symmetry": "B1 (∥ a)", "relative_intensity": 0, "raman_active": true, "kinetic_energy": "O 38%, Bi 31%, Zn 25%"}, {"frequency_cm-1": 117, "symmetry": "B2 (∥ b)", "relative_intensity": 0, "raman_active": true, "kinetic_energy": "O 60%, Bi 26%"}, {"frequency_cm-1": 121, "symmetry": "B2 (∥ b)", "relative_intensity": 11, "raman_active": true, "kinetic_energy": "O 45%, Bi 43%"}, {"frequency_cm-1": 122, "symmetry": "B1 (∥ a)", "relative_intensity": 7, "raman_active": true, "kinetic_energy": "Bi 46%, O 36%"}, {"frequency_cm-1": 124, "symmetry": "A2", "relative_intensity": null, "raman_active": true, "kinetic_energy": "Bi 69%, Zn 25%"}, {"frequency_cm-1": 127, "symmetry": "B1 (∥ a)", "relative_intensity": 0, "raman_active": true, "kinetic_energy": "Bi 43%, O 35%, Zn 19%"}, {"frequency_cm-1": 129, "symmetry": "A2", "relative_intensity": null, "raman_active": true, "kinetic_energy": "O 61%, Zn 28%"}, {"frequency_cm-1": 138, "symmetry": "B1 (∥ a)", "relative_intensity": 1, "raman_active": true, "kinetic_energy": "O 79%"}, {"frequency_cm-1": 141, "symmetry": "B2 (∥ b)", "relative_intensity": 2, "raman_active": true, "kinetic_energy": "O 41%, Bi 29%, Zn 27%"}, {"frequency_cm-1": 142, "symmetry": "A1 (∥ c)", "relative_intensity": 0, "raman_active": true, "kinetic_energy": "Bi 57%, Zn 25%, O 17%"}, {"frequency_cm-1": 152, "symmetry": "A2", "relative_intensity": null, "raman_active": true, "kinetic_energy": "O 68%, Zn 19%"}, {"frequency_cm-1": 152, "symmetry": "A1 (∥ c)", "relative_intensity": 0, "raman_active": true, "kinetic_energy": "Zn 38%, Bi 37%, O 25%"}, {"frequency_cm-1": 157, "symmetry": "A1 (∥ c)", "relative_intensity": 9, "raman_active": true, "kinetic_energy": "O 63%, Bi 25%"}, {"frequency_cm-1": 157, "symmetry": "B1 (∥ a)", "relative_intensity": 3, "raman_active": true, "kinetic_energy": "O 75%, Bi 16%"}, {"frequency_cm-1": 158, "symmetry": "B2 (∥ b)", "relative_intensity": 12, "raman_active": true, "kinetic_energy": "O 58%, Bi 27%"}, {"frequency_cm-1": 166, "symmetry": "A2", "relative_intensity": null, "raman_active": true, "kinetic_energy": "O 55%, Zn 29%"}, {"frequency_cm-1": 170, "symmetry": "A1 (∥ c)", "relative_intensity": 5, "raman_active": true, "kinetic_energy": "Zn 52%, O 33%"}, {"frequency_cm-1": 174, "symmetry": "B2 (∥ b)", "relative_intensity": 0, "raman_active": true, "kinetic_energy": "O 59%, Zn 31%"}, {"frequency_cm-1": 180, "symmetry": "B1 (∥ a)", "relative_intensity": 7, "raman_active": true, "kinetic_energy": "O 59%, Zn 25%"}, {"frequency_cm-1": 185, "symmetry": "B1 (∥ a)", "relative_intensity": 10, "raman_active": true, "kinetic_energy": "O 46%, Zn 41%"}, {"frequency_cm-1": 186, "symmetry": "B2 (∥ b)", "relative_intensity": 6, "raman_active": true, "kinetic_energy": "Zn 59%, O 24%"}, {"frequency_cm-1": 187, "symmetry": "A2", "relative_intensity": null, "raman_active": true, "kinetic_energy": "O 39%, Zn 33%, Bi 23%"}, {"frequency_cm-1": 191, "symmetry": "A1 (∥ c)", "relative_intensity": 17, "raman_active": true, "kinetic_energy": "O 61%, Zn 18%, Bi 16%"}, {"frequency_cm-1": 196, "symmetry": "A2", "relative_intensity": null, "raman_active": true, "kinetic_energy": "O 48%, Zn 40%"}, {"frequency_cm-1": 198, "symmetry": "B2 (∥ b)", "relative_intensity": 2, "raman_active": true, "kinetic_energy": "O 70%"}, {"frequency_cm-1": 201, "symmetry": "B1 (∥ a)", "relative_intensity": 17, "raman_active": true, "kinetic_energy": "Zn 50%, O 27%, Bi 20%"}, {"frequency_cm-1": 202, "symmetry": "A1 (∥ c)", "relative_intensity": 4, "raman_active": true, "kinetic_energy": "Zn 55%, O 28%, Bi 16%"}, {"frequency_cm-1": 206, "symmetry": "A2", "relative_intensity": null, "raman_active": true, "kinetic_energy": "O 54%, Zn 30%"}, {"frequency_cm-1": 219, "symmetry": "B1 (∥ a)", "relative_intensity": 0, "raman_active": true, "kinetic_energy": "O 77%, B 16%"}, {"frequency_cm-1": 220, "symmetry": "B2 (∥ b)", "relative_intensity": 0, "raman_active": true, "kinetic_energy": "O 50%, Zn 31%, Bi 16%"}, {"frequency_cm-1": 222, "symmetry": "A2", "relative_intensity": null, "raman_active": true, "kinetic_energy": "O 53%, Zn 40%"}, {"frequency_cm-1": 222, "symmetry": "A1 (∥ c)", "relative_intensity": 18, "raman_active": true, "kinetic_energy": "O 73%"}, {"frequency_cm-1": 233, "symmetry": "A1 (∥ c)", "relative_intensity": 6, "raman_active": true, "kinetic_energy": "O 91%"}, {"frequency_cm-1": 241, "symmetry": "B1 (∥ a)", "relative_intensity": 0, "raman_active": true, "kinetic_energy": "O 78%"}, {"frequency_cm-1": 250, "symmetry": "A1 (∥ c)", "relative_intensity": 0, "raman_active": true, "kinetic_energy": "O 89%"}, {"frequency_cm-1": 258, "symmetry": "B2 (∥ b)", "relative_intensity": 16, "raman_active": true, "kinetic_energy": "O 74%, Zn 16%"}, {"frequency_cm-1": 262, "symmetry": "A2", "relative_intensity": null, "raman_active": true, "kinetic_energy": "O 82%"}, {"frequency_cm-1": 264, "symmetry": "A2", "relative_intensity": null, "raman_active": true, "kinetic_energy": "O 86%"}, {"frequency_cm-1": 275, "symmetry": "A1 (∥ c)", "relative_intensity": 13, "raman_active": true, "kinetic_energy": "O 81%"}, {"frequency_cm-1": 276, "symmetry": "A2", "relative_intensity": null, "raman_active": true, "kinetic_energy": "O 89%"}, {"frequency_cm-1": 277, "symmetry": "B2 (∥ b)", "relative_intensity": 0, "raman_active": true, "kinetic_energy": "O 81%"}, {"frequency_cm-1": 284, "symmetry": "B1 (∥ a)", "relative_intensity": 9, "raman_active": true, "kinetic_energy": "O 90%"}, {"frequency_cm-1": 290, "symmetry": "B1 (∥ a)", "relative_intensity": 18, "raman_active": true, "kinetic_energy": "O 72%, Zn 16%"}, {"frequency_cm-1": 310, "symmetry": "B2 (∥ b)", "relative_intensity": 10, "raman_active": true, "kinetic_energy": "O 77%"}, {"frequency_cm-1": 312, "symmetry": "A1 (∥ c)", "relative_intensity": 0, "raman_active": true, "kinetic_energy": "O 91%", "motion": "bends B₂O₇ groups"}, {"frequency_cm-1": 328, "symmetry": "A2", "relative_intensity": null, "raman_active": true, "kinetic_energy": "O 88%", "motion": "bends B₂O₅ groups"}, {"frequency_cm-1": 352, "symmetry": "A1 (∥ c)", "relative_intensity": 1, "raman_active": true, "kinetic_energy": "O 85%"}, {"frequency_cm-1": 355, "symmetry": "A2", "relative_intensity": null, "raman_active": true, "kinetic_energy": "O 89%"}, {"frequency_cm-1": 357, "symmetry": "B2 (∥ b)", "relative_intensity": 5, "raman_active": true, "kinetic_energy": "O 90%"}, {"frequency_cm-1": 362, "symmetry": "B1 (∥ a)", "relative_intensity": 0, "raman_active": true, "kinetic_energy": "O 83%"}, {"frequency_cm-1": 364, "symmetry": "B2 (∥ b)", "relative_intensity": 9, "raman_active": true, "kinetic_energy": "O 74%"}, {"frequency_cm-1": 376, "symmetry": "B1 (∥ a)", "relative_intensity": 3, "raman_active": true, "kinetic_energy": "O 74%, B 16%"}, {"frequency_cm-1": 389, "symmetry": "A1 (∥ c)", "relative_intensity": 7, "raman_active": true, "kinetic_energy": "O 92%", "motion": "bends B₂O₇ groups"}, {"frequency_cm-1": 416, "symmetry": "A2", "relative_intensity": null, "raman_active": true, "kinetic_energy": "O 89%", "motion": "bends B₂O₇ groups"}, {"frequency_cm-1": 420, "symmetry": "B1 (∥ a)", "relative_intensity": 4, "raman_active": true, "kinetic_energy": "O 89%", "motion": "bends B₂O₇ groups"}, {"frequency_cm-1": 426, "symmetry": "B2 (∥ b)", "relative_intensity": 0, "raman_active": true, "kinetic_energy": "O 88%", "motion": "bends B₂O₇ groups"}, {"frequency_cm-1": 486, "symmetry": "A1 (∥ c)", "relative_intensity": 0, "raman_active": true, "kinetic_energy": "O 87%", "motion": "bends B₂O₅ groups"}, {"frequency_cm-1": 487, "symmetry": "B2 (∥ b)", "relative_intensity": 10, "raman_active": true, "kinetic_energy": "O 87%"}, {"frequency_cm-1": 489, "symmetry": "A2", "relative_intensity": null, "raman_active": true, "kinetic_energy": "O 86%", "motion": "bends B₂O₅ groups"}, {"frequency_cm-1": 501, "symmetry": "A1 (∥ c)", "relative_intensity": 7, "raman_active": true, "kinetic_energy": "O 91%"}, {"frequency_cm-1": 501, "symmetry": "B1 (∥ a)", "relative_intensity": 31, "raman_active": true, "kinetic_energy": "O 93%"}, {"frequency_cm-1": 510, "symmetry": "B1 (∥ a)", "relative_intensity": 0, "raman_active": true, "kinetic_energy": "O 87%", "motion": "bends B₂O₇ groups"}, {"frequency_cm-1": 511, "symmetry": "A1 (∥ c)", "relative_intensity": 8, "raman_active": true, "kinetic_energy": "O 98%"}, {"frequency_cm-1": 513, "symmetry": "A2", "relative_intensity": null, "raman_active": true, "kinetic_energy": "O 94%", "motion": "bends B₂O₇ groups"}, {"frequency_cm-1": 514, "symmetry": "B2 (∥ b)", "relative_intensity": 7, "raman_active": true, "kinetic_energy": "O 93%"}, {"frequency_cm-1": 533, "symmetry": "A2", "relative_intensity": null, "raman_active": true, "kinetic_energy": "O 86%", "motion": "bends B₂O₇ groups"}, {"frequency_cm-1": 539, "symmetry": "B2 (∥ b)", "relative_intensity": 1, "raman_active": true, "kinetic_energy": "O 89%"}, {"frequency_cm-1": 542, "symmetry": "A1 (∥ c)", "relative_intensity": 0, "raman_active": true, "kinetic_energy": "O 81%", "motion": "bends B₂O₇ groups"}, {"frequency_cm-1": 542, "symmetry": "B1 (∥ a)", "relative_intensity": 15, "raman_active": true, "kinetic_energy": "O 87%", "motion": "bends B₂O₅ groups"}, {"frequency_cm-1": 547, "symmetry": "A2", "relative_intensity": null, "raman_active": true, "kinetic_energy": "O 92%"}, {"frequency_cm-1": 572, "symmetry": "B1 (∥ a)", "relative_intensity": 0, "raman_active": true, "kinetic_energy": "O 92%", "motion": "stretches Zn–O"}, {"frequency_cm-1": 577, "symmetry": "A1 (∥ c)", "relative_intensity": 17, "raman_active": true, "kinetic_energy": "O 96%", "motion": "stretches Zn–O"}, {"frequency_cm-1": 580, "symmetry": "B2 (∥ b)", "relative_intensity": 3, "raman_active": true, "kinetic_energy": "O 90%"}, {"frequency_cm-1": 581, "symmetry": "A2", "relative_intensity": null, "raman_active": true, "kinetic_energy": "O 90%", "motion": "bends B₂O₇ groups"}, {"frequency_cm-1": 582, "symmetry": "B1 (∥ a)", "relative_intensity": 0, "raman_active": true, "kinetic_energy": "O 94%", "motion": "bends B₂O₇ groups"}, {"frequency_cm-1": 583, "symmetry": "A1 (∥ c)", "relative_intensity": 0, "raman_active": true, "kinetic_energy": "O 97%"}, {"frequency_cm-1": 595, "symmetry": "B2 (∥ b)", "relative_intensity": 0, "raman_active": true, "kinetic_energy": "O 95%", "motion": "bends B₂O₇ groups"}, {"frequency_cm-1": 603, "symmetry": "A2", "relative_intensity": null, "raman_active": true, "kinetic_energy": "O 95%"}, {"frequency_cm-1": 606, "symmetry": "B1 (∥ a)", "relative_intensity": 10, "raman_active": true, "kinetic_energy": "O 84%, B 15%", "motion": "bends B₂O₅ groups"}, {"frequency_cm-1": 608, "symmetry": "B2 (∥ b)", "relative_intensity": 0, "raman_active": true, "kinetic_energy": "O 83%, B 16%", "motion": "bends B₂O₅ groups"}, {"frequency_cm-1": 635, "symmetry": "A2", "relative_intensity": null, "raman_active": true, "kinetic_energy": "O 70%, B 30%", "motion": "bends B₂O₅ groups"}, {"frequency_cm-1": 639, "symmetry": "A1 (∥ c)", "relative_intensity": 0, "raman_active": true, "kinetic_energy": "O 70%, B 30%", "motion": "bends B₂O₅ groups"}, {"frequency_cm-1": 656, "symmetry": "B2 (∥ b)", "relative_intensity": 12, "raman_active": true, "kinetic_energy": "O 84%", "motion": "bends B₂O₇ groups"}, {"frequency_cm-1": 661, "symmetry": "B1 (∥ a)", "relative_intensity": 0, "raman_active": true, "kinetic_energy": "O 86%", "motion": "bends B₂O₇ groups"}, {"frequency_cm-1": 674, "symmetry": "B2 (∥ b)", "relative_intensity": 4, "raman_active": true, "kinetic_energy": "O 93%", "motion": "bends B₂O₇ groups"}, {"frequency_cm-1": 674, "symmetry": "B1 (∥ a)", "relative_intensity": 0, "raman_active": true, "kinetic_energy": "O 94%", "motion": "bends B₂O₇ groups"}, {"frequency_cm-1": 699, "symmetry": "A2", "relative_intensity": null, "raman_active": true, "kinetic_energy": "O 96%", "motion": "bends B₂O₇ groups"}, {"frequency_cm-1": 700, "symmetry": "A1 (∥ c)", "relative_intensity": 1, "raman_active": true, "kinetic_energy": "O 96%", "motion": "bends B₂O₇ groups"}, {"frequency_cm-1": 706, "symmetry": "B1 (∥ a)", "relative_intensity": 2, "raman_active": true, "kinetic_energy": "B 68%, O 32%", "motion": "bends B₂O₅ groups"}, {"frequency_cm-1": 707, "symmetry": "B2 (∥ b)", "relative_intensity": 16, "raman_active": true, "kinetic_energy": "B 65%, O 34%", "motion": "bends B₂O₅ groups"}, {"frequency_cm-1": 716, "symmetry": "A1 (∥ c)", "relative_intensity": 3, "raman_active": true, "kinetic_energy": "B 61%, O 38%", "motion": "bends B₂O₅ groups"}, {"frequency_cm-1": 719, "symmetry": "A2", "relative_intensity": null, "raman_active": true, "kinetic_energy": "B 59%, O 41%", "motion": "bends B₂O₅ groups"}, {"frequency_cm-1": 747, "symmetry": "A2", "relative_intensity": null, "raman_active": true, "kinetic_energy": "O 87%", "motion": "stretches B–O symmetrically"}, {"frequency_cm-1": 748, "symmetry": "A1 (∥ c)", "relative_intensity": 0, "raman_active": true, "kinetic_energy": "O 86%", "motion": "stretches B–O symmetrically"}, {"frequency_cm-1": 760, "symmetry": "B2 (∥ b)", "relative_intensity": 49, "raman_active": true, "kinetic_energy": "O 52%, B 48%", "motion": "stretches B–O"}, {"frequency_cm-1": 790, "symmetry": "B1 (∥ a)", "relative_intensity": 16, "raman_active": true, "kinetic_energy": "O 54%, B 46%", "motion": "stretches B–O"}, {"frequency_cm-1": 816, "symmetry": "A1 (∥ c)", "relative_intensity": 2, "raman_active": true, "kinetic_energy": "B 78%, O 22%", "motion": "stretches B–O antisymmetrically"}, {"frequency_cm-1": 832, "symmetry": "B1 (∥ a)", "relative_intensity": 55, "raman_active": true, "kinetic_energy": "B 69%, O 31%", "motion": "stretches B–O antisymmetrically"}, {"frequency_cm-1": 833, "symmetry": "A2", "relative_intensity": null, "raman_active": true, "kinetic_energy": "O 83%, B 17%", "motion": "stretches B–O symmetrically"}, {"frequency_cm-1": 833, "symmetry": "A1 (∥ c)", "relative_intensity": 1, "raman_active": true, "kinetic_energy": "O 82%, B 18%", "motion": "stretches B–O symmetrically"}, {"frequency_cm-1": 849, "symmetry": "A2", "relative_intensity": null, "raman_active": true, "kinetic_energy": "B 73%, O 26%", "motion": "stretches B–O antisymmetrically"}, {"frequency_cm-1": 874, "symmetry": "B2 (∥ b)", "relative_intensity": 5, "raman_active": true, "kinetic_energy": "B 68%, O 31%", "motion": "stretches B–O antisymmetrically"}, {"frequency_cm-1": 892, "symmetry": "A2", "relative_intensity": null, "raman_active": true, "kinetic_energy": "B 81%, O 19%", "motion": "stretches B–O antisymmetrically"}, {"frequency_cm-1": 896, "symmetry": "A1 (∥ c)", "relative_intensity": 100, "raman_active": true, "kinetic_energy": "B 80%, O 19%", "motion": "stretches B–O antisymmetrically"}, {"frequency_cm-1": 905, "symmetry": "B2 (∥ b)", "relative_intensity": 0, "raman_active": true, "kinetic_energy": "B 78%, O 21%", "motion": "stretches B–O antisymmetrically"}, {"frequency_cm-1": 909, "symmetry": "B1 (∥ a)", "relative_intensity": 2, "raman_active": true, "kinetic_energy": "B 81%, O 19%", "motion": "stretches B–O antisymmetrically"}, {"frequency_cm-1": 969, "symmetry": "A1 (∥ c)", "relative_intensity": 67, "raman_active": true, "kinetic_energy": "B 78%, O 22%", "motion": "stretches B–O"}, {"frequency_cm-1": 974, "symmetry": "A2", "relative_intensity": null, "raman_active": true, "kinetic_energy": "B 77%, O 23%", "motion": "stretches B–O"}, {"frequency_cm-1": 976, "symmetry": "B2 (∥ b)", "relative_intensity": 32, "raman_active": true, "kinetic_energy": "O 76%, B 23%", "motion": "stretches B–O antisymmetrically"}, {"frequency_cm-1": 982, "symmetry": "B1 (∥ a)", "relative_intensity": 1, "raman_active": true, "kinetic_energy": "O 74%, B 26%", "motion": "stretches B–O antisymmetrically"}, {"frequency_cm-1": 1016, "symmetry": "B2 (∥ b)", "relative_intensity": 0, "raman_active": true, "kinetic_energy": "O 97%", "motion": "stretches B–O"}, {"frequency_cm-1": 1017, "symmetry": "B1 (∥ a)", "relative_intensity": 3, "raman_active": true, "kinetic_energy": "O 97%", "motion": "stretches B–O"}, {"frequency_cm-1": 1183, "symmetry": "B1 (∥ a)", "relative_intensity": 74, "raman_active": true, "kinetic_energy": "B 59%, O 41%", "motion": "stretches B–O"}, {"frequency_cm-1": 1194, "symmetry": "B2 (∥ b)", "relative_intensity": 0, "raman_active": true, "kinetic_energy": "B 60%, O 40%", "motion": "stretches B–O"}, {"frequency_cm-1": 1257, "symmetry": "A1 (∥ c)", "relative_intensity": 36, "raman_active": true, "kinetic_energy": "B 69%, O 31%", "motion": "stretches B–O symmetrically"}, {"frequency_cm-1": 1260, "symmetry": "A2", "relative_intensity": null, "raman_active": true, "kinetic_energy": "B 69%, O 31%", "motion": "stretches B–O symmetrically"}, {"frequency_cm-1": 1359, "symmetry": "B2 (∥ b)", "relative_intensity": 33, "raman_active": true, "kinetic_energy": "B 73%, O 27%", "motion": "stretches B–O antisymmetrically"}, {"frequency_cm-1": 1369, "symmetry": "B1 (∥ a)", "relative_intensity": 8, "raman_active": true, "kinetic_energy": "B 73%, O 27%", "motion": "stretches B–O antisymmetrically"}, {"frequency_cm-1": 1374, "symmetry": "A1 (∥ c)", "relative_intensity": 98, "raman_active": true, "kinetic_energy": "B 75%, O 25%", "motion": "stretches B–O antisymmetrically"}, {"frequency_cm-1": 1379, "symmetry": "A2", "relative_intensity": null, "raman_active": true, "kinetic_energy": "B 74%, O 26%", "motion": "stretches B–O antisymmetrically"}]}, "ground_state": {"method": "r²SCAN", "program": "dft", "energy_above_hull_meV_per_atom": 0, "magnetic_order": "none"}, "notes_on_the_results": {"notes": ["The second strongest line, at 1374 cm⁻¹, is 98% as strong as the strongest, so a small error could make them change places.", "The Born charges, as means over directions and each element's atoms, are 4.20 for Bi, 2.24 for Zn, 2.50 for B and −2.24 for O. A line's dipole needn't follow from the mean Born charges, since their principal values run from 3.34 to 5.42 for Bi, from 0.69 to 3.67 for B and from −3.51 to −1.14 for O.", "The remaining notes are on the crystal's structure and ground state.", "The ground state's band edges weren't searched for again with spin–orbit coupling, so its gap with that may be too wide.", "Without spin–orbit coupling, a wide gap in r²SCAN of an oxide of Bi is typically within about 10% of the measured edge of absorption."]}, "run_times": {"this_property": ["r²SCAN DFPT Γ-point phonons, permittivity and Born charges with their ground state (48 atoms, 16 k-points, further k-points of its own for the field's response): 4.3 min on 16 vCPUs (AMD EPYC)."]}}